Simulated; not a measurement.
{"formula": "SrGe(PO4)2", "space_group": "C2/c", "property": "lattice thermal conductivity", "of": {"temperature_K": 600}, "method": {"name": "the phonons' Boltzmann equation with three-phonon, four-phonon and isotope scattering, and wave-like tunnelling between branches, on forces from r²SCAN", "program": "The DFT code, phono3py 4.13 and FourPhonon 1.3, with our own scripts for the force constants", "known_error": "In our test of r²SCAN near 300 K on 7 crystals with such strongly damped phonons, it was typically a factor of 1.4 from the measured value, and mostly too low."}, "notes": ["The conductivity is a mean over directions, for the perfect lattice as it is at 0 K, whether or not that survives to this temperature.", "The force constants were fitted to the forces in 70 randomly displaced supercells, with Born charges found by perturbation theory with r²SCAN.", "The strongest bonds set the cubic forces' share, which says little of a loosely held atom.", "The carriers' medians are weighted by the heat that each mode carries, and that of the free path needn't be the product of the other two. These medians follow whichever modes still carry the heat, so more scattering can raise them.", "Branches are counted from the lowest at each wavevector.", "The phonons' mesh has 270 wavevectors, and a listed mode's share of the heat is that of all its equivalent wavevectors together. The modes nearest Γ also stand for the longer waves that the mesh misses, so their shares, and those of the lowest frequencies, depend on the mesh. The four-phonon rates are sampled at random, so the lifetime and share of a mode that is scattered mostly that way can be far off.", "Tunnelling between branches is in the conductivity, and is left out of the shares of the heat and of the medians.", "The grains' walls are taken to scatter every phonon. The values by axis within one grain have the bulk crystal's tunnelling.", "An element's sites are numbered in the order in which the structure lists them.", "Wavevectors q are in the reciprocal axes of the conventional cell.", "The remaining notes are on the crystal's structure and ground state.", "The gap in r²SCAN is typically 20 to 30% too narrow, by our tests."], "caution": "Some of these results are doubtful; see the notes after them.", "structure": {"cell": {"a": 16.241, "b": 5.077, "c": 7.898, "beta": 115.28}, "sites": [["Sr", "4e", 0, 0.6979, 0.25], ["Ge", "4c", 0.25, 0.25, 0], ["P", "8f", 0.1473, 0.2411, 0.263], ["O", "8f", 0.0524, 0.2731, 0.1097], ["O", "8f", 0.1505, 0.0219, 0.8683], ["O", "8f", 0.1645, 0.4723, 0.404], ["O", "8f", 0.2252, 0.2345, 0.2043]], "relaxed_in": "r²SCAN", "starting_structure": "a measured one from the Crystallography Open Database"}, "values": {"conductivity_W_per_m_K": 2.0, "conductivity_by_axis_W_per_m_K": {"a": 1.5, "b": 2.6, "c": 1.7}, "principal_conductivities_W_per_m_K": [1.5, 1.8, 2.6], "isotopically_pure_conductivity_W_per_m_K": 2.0, "conductivity_in_100_nm_grains_W_per_m_K": 1.8, "conductivity_by_axis_within_one_100_nm_grain_W_per_m_K": {"a": 1.3, "b": 2.4, "c": 1.6}, "frequency_below_which_heat_is_carried_in_100_nm_grains_cm-1": {"50%": 81, "90%": 453}, "percent_of_heat_by_the_lowest_three_branches_in_100_nm_grains": 51, "lattice_thermal_diffusivity_mm2_per_s": 0.67, "isochoric_heat_capacity_MJ_per_m3_K": 2.91, "heat_carriers": {"median_free_path_nm": 5.6, "median_speed_km_per_s": 3.0, "median_lifetime_ps": 2.0, "percent_of_heat_capacity_that_carries_half_the_heat": 0.82}, "frequency_below_which_heat_is_carried_cm-1": {"50%": 68, "90%": 419}, "percent_of_heat_by_frequency_cm-1": {"0 to 100": 61, "100 to 200": 15, "200 to 300": 8, "300 to 400": 6, "400 to 500": 3, "500 to 600": 2, "600 to 700": 1, "over 700": 5}, "percent_of_heat_by_branch": {"1": 19, "2": 25, "3": 13, "4": 3, "5": 2, "6": 1, "7 to 72": 37}, "modes_that_carry_the_most_heat": [{"branch": 2, "at": "q = (0, 1/9, 0)", "equivalent_wavevectors": 2, "frequency_cm-1": 32, "speed_km_per_s": 4.3, "lifetime_ps": 19, "percent_of_heat": 4.4}, {"branch": 3, "at": "q = (1/3, 0, 0)", "equivalent_wavevectors": 2, "frequency_cm-1": 43, "speed_km_per_s": 5.5, "lifetime_ps": 8.6, "percent_of_heat": 3.3}, {"branch": 3, "at": "q = (0, 1/9, 0)", "equivalent_wavevectors": 2, "frequency_cm-1": 58, "speed_km_per_s": 7.3, "lifetime_ps": 4.3, "percent_of_heat": 2.9}, {"branch": 2, "at": "q = (1/3, 1/9, 0)", "equivalent_wavevectors": 4, "frequency_cm-1": 40, "speed_km_per_s": 3.4, "lifetime_ps": 9.7, "percent_of_heat": 2.5}, {"branch": 2, "at": "q = (1/3, 0, −1/5)", "equivalent_wavevectors": 2, "frequency_cm-1": 34, "speed_km_per_s": 3.5, "lifetime_ps": 12, "percent_of_heat": 2.2}, {"branch": 3, "at": "q = (0, 0, 1/5)", "equivalent_wavevectors": 2, "frequency_cm-1": 60, "speed_km_per_s": 6.0, "lifetime_ps": 4.1, "percent_of_heat": 2.2}, {"branch": 2, "at": "q = (0, 0, 1/5)", "equivalent_wavevectors": 2, "frequency_cm-1": 38, "speed_km_per_s": 3.6, "lifetime_ps": 11, "percent_of_heat": 2.1}, {"branch": 1, "at": "q = (1/3, 1/9, 0)", "equivalent_wavevectors": 4, "frequency_cm-1": 38, "speed_km_per_s": 3.5, "lifetime_ps": 7.9, "percent_of_heat": 2.1}], "heat_capacity_weighted_anharmonic_linewidth_percent_of_frequency": 4.2, "cubic_forces_at_classical_thermal_displacements_percent_of_harmonic": 18, "four_phonon_percent_of_heat_carrying_phonons_scattering": 18, "tunnelling_percent_of_conductivity": 29}, "ground_state": {"method": "r²SCAN", "program": "dft", "energy_above_hull_meV_per_atom": 0, "magnetic_order": "none"}, "notes_on_the_results": {"notes": ["The direction of the lowest principal value lies 3° from a.", "The conductivity would be 18% higher without four-phonon scattering, and unchanged in the relaxation-time approximation.", "Our own correction for the longest sound waves, which phono3py's mesh samples poorly, gives 11% of the conductivity.", "Tunnelling isn't calculated again for the mean values without four-phonon scattering, with one isotope of each element and in grains, but is held at 0.57 W/(m K).", "By the fitted force constants, the lowest optical mode at Γ is 67 cm⁻¹, moving the atoms mostly along b, with 72% of its kinetic energy on Sr and 26% on O (12% on O3); and the lowest mode of the waves that double the cell, at q = (0, 0, 1/2), is 61 cm⁻¹, with 49% of its kinetic energy on Sr, 29% on O, 11% on Ge and 11% on P.", "At 600 K its phonons are strongly damped. Heat then also shifts their frequencies, which is left out, and can change the value by a third or more.", "A separate calculation of its harmonic spectrum, by frozen waves, found no imaginary mode at its own wavevectors."]}, "run_times": {"this_property": ["Drawing of randomly displaced supercells: 3 s on 4 vCPUs (AMD EPYC).", "r²SCAN single point, 70 runs: from 9 s (72 atoms, 6 k-points) to 27 s (96 atoms, 2×2×2 k-mesh) on 16 vCPUs (AMD EPYC), summing to 18 min.", "r²SCAN single point, 4 runs (72 atoms, 4 k-points): 22 to 23 s each on 4 vCPUs (AMD EPYC), summing to 89 s.", "r²SCAN DFPT permittivity and Born charges with their ground state (24 atoms, 36 k-points, further k-points of its own for the field's response): 17 s on 16 vCPUs (AMD EPYC).", "phono3py and FourPhonon, phonon Boltzmann transport with three-phonon scattering and randomly sampled four-phonon processes, after a fit of force constants to given forces (24 atoms, 270 three-phonon q-points): 5.8 min on 16 vCPUs (AMD EPYC).", "Together these used 6.6 vCPU-hours."]}}